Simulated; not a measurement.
{"formula": "Nb4CoRu5", "space_group": "C2/m", "property": "plasma frequency and Fermi velocity", "method": {"name": "r²SCAN", "program": "The DFT code and BoltzTraP2 26.3.1", "known_error": "In our tests on 28 metals, its plasma frequencies missed the measured ones by 13% in the median and were mostly too high, most of all in the magnets Fe and FeSn, at 1.7 and 2.6 times the measured."}, "notes": ["BoltzTraP2 interpolated the bands from 1009 irreducible k-points. The sums over the Fermi surface are at 300 K, without spin–orbit coupling. The plasma frequency is Drude's, unscreened. All electrons are taken to have one mean free path λ, which isn't calculated. Correlations that make electrons heavier are left out.", "These are the figures of the magnetic order that is given, and can change much with that order.", "The remaining notes are on the crystal's structure and ground state.", "r²SCAN puts the magnetic metals Cr, Fe and Co too low in energy beside many of their compounds, so one that has been made can seem unstable, most of all where that element is among its competing phases.", "r²SCAN can give a metal moments that are too large, or that the real one lacks, and can choose the wrong order."], "caution": "The crystal's structure or ground state is in some doubt; see the notes after the results.", "structure": {"cell": {"a": 14.421, "b": 4.272, "c": 5.321, "beta": 112.02}, "sites": [["Nb", "4i", 0.1957, 0, 0.1266], ["Nb", "4i", 0.4189, 0, 0.6622], ["Co", "2a", 0, 0, 0], ["Ru", "2c", 0, 0, 0.5], ["Ru", "4i", 0.2017, 0, 0.6146], ["Ru", "4i", 0.3826, 0, 0.1366]], "relaxed_in": "r²SCAN", "starting_structure": "a calculated one from the Alexandria database"}, "values": {"plasma_frequency_eV": 3.08, "rms_fermi_velocity_1e5_m_per_s": 3.68, "resistivity_times_mean_free_path_1e-16_ohm_m2": 20.7, "lowest_plasma_frequency_eV": 2.65, "highest_plasma_frequency_eV": 3.37, "resistivity_times_mean_free_path_along_best_axis_1e-16_ohm_m2": 17.4, "resistivity_times_mean_free_path_along_worst_axis_1e-16_ohm_m2": 28.3, "spin_polarisation_of_current_percent": 7}, "ground_state": {"method": "r²SCAN", "program": "dft", "energy_above_hull_meV_per_atom": 22, "magnetic_order": "ferromagnetic", "kind_of_order_is_decided_in_this_method": false}, "notes_on_the_results": {"notes": ["The plasma frequency is 3.37 eV at 6° from c, 3.18 along b and 2.65 at 6° from the normal to the bc plane, with a root mean square of 3.08.", "The resistivity times λ is 17.4 × 10⁻¹⁶ Ω m² at 2° from c, 19.2 along b and 28.3 at 2° from the normal to the bc plane, with a harmonic mean of 20.7.", "The mean plasma frequency is 2.26 eV for the majority spin and 2.10 eV for the minority spin, which add in squares. In these sums the two spins have 0.24 and 0.17 states per eV and atom, with root-mean-square velocities of 3.53 and 3.88 × 10⁵ m/s. With one relaxation time, the current's spin polarisation is 7%, in favour of the majority spin.", "The remaining notes are on the crystal's structure and ground state.", "The magnetic order is undecided, since the lowest states are too close to rank with confidence.", "A non-collinear magnetic order, of which none was calculated, is likely to be lower."]}, "run_times": {"this_property": ["r²SCAN single point with band energies, 6 runs (10 atoms, 576 k-points, spin-polarised): from 28 s (bands at 137 k-points) to 45 s (bands at 320 k-points) on 16 vCPUs (AMD EPYC), summing to 3.9 min.", "BoltzTraP2, band interpolation and Boltzmann transport, 3 runs (10 atoms, 12 bands): from 4 s (137 irreducible k-points) to 7 s (429 irreducible k-points) on 4 vCPUs (AMD EPYC), summing to 17 s.", "Together these used 64 vCPU-minutes."]}}